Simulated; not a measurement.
{"formula": "Y2Co12Si7", "space_group": "P-6", "property": "electric field gradients and quadrupole couplings", "method": {"name": "r²SCAN", "program": "dft", "known_error": "In our tests on 74 crystals, none a known magnet or with a U, 83 quadrupole couplings lay typically 10% from the measured ones, but small ones can be far off, and in four salts with nearly degenerate d orbitals Fe's Mössbauer splittings were mostly 1.6 to 3 times too large."}, "notes": ["The gradients are for atoms at rest. Vzz is the tensor's principal value of largest size. A coupling is the size of eQVzz/h, for the isotope's tabulated quadrupole moment Q (Stone, IAEA, INDC(NDS)-0833, 2021). A site's number counts its element's sites in the structure's order.", "The gradients are those of the magnetic state, whose order, uneven filling of the orbitals or slight distortion can give a site a gradient or an asymmetry that the structure's symmetry forbids. Where it makes a site's atoms differ, the largest is given. An NQR line leaves out the hyperfine field of that order, which would split it.", "The remaining notes are on the crystal's structure and ground state.", "r²SCAN puts the magnetic metals Cr, Fe and Co too low in energy beside many of their compounds, so one that has been made can seem unstable, most of all where that element is among its competing phases.", "r²SCAN can give a metal moments that are too large, or that the real one lacks, and can choose the wrong order."], "caution": "Some of these results are doubtful; see the notes after them.", "structure": {"cell": {"a": 9.032, "c": 3.664}, "sites": [["Y", "1a", 0, 0, 0], ["Y", "1d", "1/3", "2/3", 0.5], ["Co", "3j", 0.1021, 0.3881, 0], ["Co", "3j", 0.3894, 0.2044, 0], ["Co", "3k", 0.046, 0.7633, 0.5], ["Co", "3k", 0.5552, 0.122, 0.5], ["Si", "1e", "2/3", "1/3", 0], ["Si", "3j", 0.0633, 0.6197, 0], ["Si", "3k", 0.2685, 0.0399, 0.5]], "relaxed_in": "r²SCAN", "starting_structure": "a calculated one from the Alexandria database"}, "values": {"sites": {"Y1": {"Vzz_1e21_V_per_m2": 1.28, "asymmetry": 0.0}, "Y2": {"Vzz_1e21_V_per_m2": -3.07, "asymmetry": 0.0}, "Co1": {"Vzz_1e21_V_per_m2": -3.79, "asymmetry": 0.22, "Vzz_axis": "at right angles to c (towards a neighbouring Co)", "isotope": "59Co", "quadrupole_coupling_size_MHz": 38.5, "highest_NQR_line_MHz": 8.21}, "Co2": {"Vzz_1e21_V_per_m2": -2.08, "asymmetry": 0.31, "Vzz_axis": "at right angles to c", "isotope": "59Co", "quadrupole_coupling_size_MHz": 21.1, "highest_NQR_line_MHz": 4.48}, "Co3": {"Vzz_1e21_V_per_m2": -1.24, "asymmetry": 0.46, "Vzz_axis": "at right angles to c", "isotope": "59Co", "quadrupole_coupling_size_MHz": 12.6, "highest_NQR_line_MHz": 2.64}, "Co4": {"Vzz_1e21_V_per_m2": 4.38, "asymmetry": 0.75, "Vzz_axis": "at right angles to c", "isotope": "59Co", "quadrupole_coupling_size_MHz": 44.5, "highest_NQR_line_MHz": 8.97}, "Si1": {"Vzz_1e21_V_per_m2": 2.11, "asymmetry": 0.0}, "Si2": {"Vzz_1e21_V_per_m2": -1.87, "asymmetry": 0.12}, "Si3": {"Vzz_1e21_V_per_m2": 1.68, "asymmetry": 0.64}}}, "ground_state": {"method": "r²SCAN", "program": "dft", "energy_above_hull_meV_per_atom": 36, "magnetic_order": "ferromagnetic"}, "notes_on_the_results": {"notes": ["By Löwdin's projections, Co1's d orbitals hold 8.00 electrons, and dxy + dx²−y² − (dxz + dyz)/2 − dz² is −0.05, with z along the axis of Vzz; Co2's d orbitals hold 8.03 electrons, and dxy + dx²−y² − (dxz + dyz)/2 − dz² is −0.01, with z along the axis of Vzz; Co4's d orbitals hold 7.89 electrons, and dxy + dx²−y² − (dxz + dyz)/2 − dz² is +0.09, with z along the axis of Vzz. These counts move charge from anions to cations, so they compare only between sites with like neighbours, and to about 0.03 electron. A positive imbalance makes Vzz more positive, but uneven p orbitals, which aren't counted, often outweigh it.", "At Y1, Y2, Si1, Si2 and Si3, a coarser mesh of k-points may change the gradient by up to a quarter, or by 0.04 × 10²¹ V/m² where it is small."]}, "run_times": {"this_property": ["r²SCAN single point with electric field gradients, 2 runs (21 atoms, spin-polarised): 2.5 min (833 k-points) and 3.0 min (504 k-points) on 16 vCPUs (AMD EPYC).", "r²SCAN single point (21 atoms, 504 k-points, spin-polarised): 2.5 min on 16 vCPUs (AMD EPYC).", "Together these used 2.1 vCPU-hours."]}}